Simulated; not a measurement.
{"material": "Pnma Cr₃C₂(001) on P2₁/c Pd₇Se₂(001)", "family": "joints between two conductors", "design": {"substrate": "Pd7Se2", "film": "Cr3C2", "fit": 1}, "method": "One abrupt interface between two stoichiometric slabs in vacuum, at 0 K, with the film strained to the substrate. Indices are on the axes of each space group's standard setting. Each crystal was relaxed beforehand in r²SCAN+rVV10 in VASP. The learned potential PET-MAD ranked its faces and endings, and with D3 chose the arrangement, and but for magnetic metals and some other magnets set the film's thinning and inner displacements and each slab's far face, which DFT holds as they are. r²SCAN+rVV10 in our DFT code (PAW, 480 eV, dipole correction) relaxed up to 6 Å on each side of the interface, and the same atoms of each slab alone, for up to three pairs of endings. The values are those of the pair with the highest work of separation less the cost of its two cuts, which is the potential's less what the bare slabs gain in DFT.", "check_against_measurements": {"summary": "The works were compared with published values for 30 pairs. The 6 pairs of solid elements, whose values rest on estimated surface energies, were 0.27 J/m² off (root mean square), but the 24 of a metal on a carbide, nitride or boride, mostly measured as liquid drops and then raised by 28% (the median by which the solid metals' calculated surface energies exceed their liquids' measured surface tensions), were 1.3 J/m² too high on average, and their differences hardly beat predicting none (1.15 against 1.26 J/m²). The work functions of 41 faces, nearly all of elements, were 0.31 eV off, and 0.11 eV too low on average. Works between other compounds, and the distance, are unchecked. About a fifth of the library was added after this comparison: most of its magnets, ordered alloys and semimetals, every crystal of over 24 atoms, and those with Pr, Nd or a noble gas.", "properties": {"work of separation": {"bar": "missed, with an error in a change of 1.18 J/m², against a bar of 0.45 and 1.44 for predicting no change", "least_change_taken_as_resolved": "1.45 J/m²"}, "contact potential": {"bar": "missed, with an error in a change of 0.41 eV, against a bar of 0.30 and 0.82 for predicting no change", "least_change_taken_as_resolved": "0.45 eV"}}}, "warnings": ["Cr₃C₂ is taken to have no magnetic order, and so has no spin here, whether or not r²SCAN would give it a moment.", "Nothing tests how far the two crystals would react in time, or whether this interface could be grown. Other faces, endings or oxygen contents can give very different values."], "substrate": {"formula": "Pd7Se2", "space_group": "P2_1/c", "lattice_lengths_A": [5.568, 5.364, 9.458], "face": "(001)", "cells_in_the_ending": 1, "outer_planes_before_relaxing": "Pd, Pd at 0.7 Å, PdSe at 1.3 Å, Pd at 2.0 Å", "on_the_relaxed_bare_face": "each element's outermost atom lies at a depth of 0.0 Å for Se and 0.2 Å for Pd", "bare_work_function_eV": 4.97}, "film": {"formula": "Cr3C2", "space_group": "Pnma", "lattice_lengths_A": [5.432, 2.79, 11.383], "face": "(001)", "cells_in_the_ending": 1, "outer_planes_before_relaxing": "Cr, CrC at 0.4 Å, CrC at 1.8 Å, Cr at 2.2 Å", "on_the_relaxed_bare_face": "each element's outermost atom lies at a depth of 0.0 Å for Cr and 0.4 Å for C", "note": "The lattice lengths are the unstrained crystal's, and the bare levels the strained film's.", "bare_work_function_eV": 4.81}, "fit": "2 cells of Cr₃C₂(001) on 1 of Pd₇Se₂(001), with [100] along [010], in 29.9 Å² and 67 atoms; the film is strained by −0.2% and −1.2% in the plane and +0.9% along its normal", "values": {"work_of_separation_J_per_m2": 3.68, "shortest_distance_across_A": 2.17, "contact_potential_eV": -0.17}, "standard_errors": {}, "definitions": {"work_of_separation_J_per_m2": "The energy to part the interface into two relaxed slabs, with the film still strained.", "shortest_distance_across_A": "The shortest distance between an atom of the substrate and one of the film.", "contact_potential_eV": "The film's work function less the substrate's, on the bare faces that join."}, "search": ["the learned potential PET-MAD, with D3's dispersion, relaxed 96 placings of 4 pairs of endings, and has a work of separation of 3.55 J/m² for this one", "Pd₇Se₂ ends, before relaxing and in one cell of its face, in Pd, Pd at 0.7 Å, PdSe at 1.3 Å, Pd at 2.0 Å", "Cr₃C₂ ends, before relaxing and in one cell of its face, in Cr, CrC at 0.4 Å, CrC at 1.8 Å, Cr at 2.2 Å"], "other_endings": ["in the same DFT with Pd₇Se₂ ending in Pd, PdSe at 0.6 Å, Pd at 1.3 Å, Pd at 2.1 Å, which ranks 0.35 J/m² behind: contact potential −0.28 eV and work of separation 3.34 J/m², with a bare work function of 5.09 eV for Pd₇Se₂ and C–Pd nearest across (its joined cell's furthest atom, of Pd, moved 1.50 Å; less sure, for a rearranged joined cell)", "in the same DFT with Cr₃C₂ ending in CrC, CrC at 0.9 Å, Cr at 2.3 Å, CrC at 2.7 Å, which ranks 1.00 J/m² behind: contact potential −0.62 eV and work of separation 2.67 J/m², with a bare work function of 4.35 eV for Cr₃C₂ and C–Pd nearest across (its joined cell's furthest atom, of Pd, moved 1.64 Å; less sure, for a rearranged joined cell)"], "bonding": "shortest distance across 2.17 Å (C–Pd, the film's atom first); contacts within 1.17 times their covalent radii and 0.7 Å of both atoms' shortest: C–Pd 3.3 per nm² at 2.17 Å, Cr–Se 10.0 per nm² at 2.41–2.66 Å, Cr–Pd 26.8 per nm² at 2.54–2.81 Å", "structure": {"cell_A": [[5.364, 0.0, 0.0], [0.0, 5.568, 0.0], [0.0, 0.0, 38.4]], "symbols": "Pd Se Pd Pd Pd Pd Se Pd Pd Pd Se Pd Pd Pd Pd Se Pd Pd Pd Se Pd Pd Pd Pd Se Pd Pd C Cr Cr C Cr Cr C C Cr Cr C Cr Cr C Cr Cr C C Cr Cr C Cr Cr C Cr Cr C C Cr Cr C Cr Cr C Cr Cr C C Cr Cr", "substrate_atoms": 27, "positions_from_the_learned_potential_A": [[0.04, 2.85, 7.56], [4.34, 0.73, 6.85], [2.72, 2.05, 8.04], [0.83, 0.01, 8.22], [3.55, 4.78, 8.71], [4.82, 1.93, 10.0], [1.52, 3.59, 9.53], [2.14, 0.94, 10.49], [5.3, 4.82, 11.0], [2.97, 3.42, 11.59], [3.91, 0.99, 12.18], [0.53, 2.44, 12.44], [1.84, 5.49, 12.99], [4.52, 4.73, 13.8], [3.21, 2.22, 14.35], [1.22, 3.66, 14.61], [0.35, 1.27, 15.07], [2.69, 5.34, 15.71], [4.83, 3.59, 16.4], [4.11, 1.3, 17.15], [2.05, 2.65, 16.98], [0.79, 0.12, 17.6], [3.35, 4.75, 18.34], [4.89, 2.58, 19.39], [1.81, 3.77, 19.88], [2.33, 1.37, 19.56], [5.24, 5.51, 20.09], [1.37, 1.11, 31.55], [0.03, 5.28, 31.4], [2.6, 5.28, 31.0], [4.09, 1.11, 30.79], [1.01, 1.11, 29.46], [4.37, 5.28, 29.22], [2.38, 5.28, 29.0], [4.92, 1.11, 27.85], [2.91, 1.11, 27.64], [0.88, 5.28, 27.25], [3.05, 5.28, 26.12], [4.59, 1.11, 25.82], [1.93, 1.11, 25.27], [0.39, 5.28, 25.01], [3.55, 5.28, 23.82], [0.25, 1.1, 23.46], [2.22, 1.1, 23.24], [4.96, 5.29, 22.22], [1.69, 5.31, 21.88], [3.7, 1.15, 21.71], [1.37, 3.89, 31.55], [0.03, 2.5, 31.4], [2.6, 2.5, 31.0], [4.09, 3.89, 30.79], [1.01, 3.89, 29.46], [4.37, 2.5, 29.22], [2.38, 2.5, 29.0], [4.92, 3.89, 27.85], [2.91, 3.89, 27.64], [0.88, 2.5, 27.25], [3.05, 2.5, 26.12], [4.59, 3.89, 25.82], [1.93, 3.89, 25.26], [0.39, 2.5, 25.02], [3.54, 2.51, 23.81], [0.25, 3.9, 23.45], [2.22, 3.88, 23.18], [4.95, 2.52, 22.25], [1.62, 2.45, 21.91], [3.69, 3.88, 21.63]], "relaxed_positions_A": [[0.04, 2.85, 7.56], [4.34, 0.73, 6.85], [2.72, 2.05, 8.04], [0.83, 0.01, 8.22], [3.55, 4.78, 8.71], [4.82, 1.93, 10.0], [1.52, 3.59, 9.53], [2.14, 0.94, 10.49], [5.3, 4.82, 11.0], [2.97, 3.42, 11.59], [3.91, 0.99, 12.18], [0.53, 2.44, 12.44], [1.84, 5.49, 12.99], [4.52, 4.73, 13.8], [3.21, 2.22, 14.35], [1.22, 3.66, 14.61], [0.38, 1.26, 15.06], [2.73, 5.32, 15.71], [4.85, 3.54, 16.4], [4.14, 1.24, 17.14], [2.08, 2.6, 17.01], [0.82, 0.07, 17.6], [3.34, 4.72, 18.35], [4.83, 2.56, 19.6], [1.74, 3.76, 19.86], [2.29, 1.31, 19.63], [5.2, 5.48, 20.09], [1.36, 1.14, 31.57], [0.01, 5.31, 31.41], [2.59, 5.31, 31.02], [4.07, 1.14, 30.8], [1.0, 1.14, 29.48], [4.35, 5.31, 29.23], [2.36, 5.31, 29.02], [4.9, 1.14, 27.87], [2.89, 1.14, 27.65], [0.86, 5.32, 27.27], [3.05, 5.31, 26.13], [4.59, 1.14, 25.84], [1.92, 1.14, 25.29], [0.38, 5.31, 25.02], [3.52, 5.31, 23.86], [0.24, 1.12, 23.5], [2.21, 1.13, 23.24], [4.93, 5.32, 22.24], [1.66, 5.34, 21.89], [3.7, 1.18, 21.73], [1.36, 3.92, 31.57], [0.01, 2.53, 31.41], [2.59, 2.53, 31.02], [4.07, 3.92, 30.8], [1.0, 3.92, 29.48], [4.35, 2.53, 29.23], [2.36, 2.53, 29.02], [4.9, 3.92, 27.87], [2.89, 3.92, 27.65], [0.86, 2.53, 27.27], [3.05, 2.53, 26.13], [4.59, 3.92, 25.84], [1.92, 3.92, 25.28], [0.38, 2.53, 25.02], [3.52, 2.54, 23.85], [0.23, 3.94, 23.49], [2.19, 3.92, 23.2], [4.92, 2.54, 22.29], [1.58, 2.49, 21.91], [3.69, 3.91, 21.66]], "largest_force_eV_per_A": 0.019}, "run_times": ["structure search with the learned potential PET-MAD and D3 (67 atoms): 258 s on 16 vCPUs (Intel Xeon).", "r²SCAN+rVV10 relaxation of a slab in our DFT code, 7 runs (27 to 67 atoms): 48 to 341 s each on 16 vCPUs (AMD EPYC, Intel Xeon).", "r²SCAN+rVV10 single point of a slab in our DFT code, 7 runs (27 to 67 atoms): 28 to 165 s each on 16 vCPUs (AMD EPYC, Intel Xeon)."]}